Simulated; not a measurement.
{"formula": "BaZnCl4", "space_group": "Pnna", "property": "large polarons", "method": {"name": "r²SCAN+rVV10, by Fröhlich's model and Feynman's solution of it, from the band masses, the Born charges and the vibrations at Γ, with the response to a field in r²SCAN", "program": "dft", "known_error": "In our tests on six simple semiconductors and halides, the electrons' coupling lay within 20% of the value that follows from measurements in five (listed by Devreese, arXiv:cond-mat/0004497) and was half of it in CuCl (whose measured phonon we took from memory), and holes, edges of d or f bands and compounds of Pb, Bi or Po weren't tested."}, "notes": ["Masses are in electron masses, at the polar phonons' energy from each band edge, and α is the Fröhlich coupling. The model leaves out short-range forces, which can trap a carrier whatever its α.", "The remaining notes are on the crystal's structure and ground state.", "The gap of a halide in r²SCAN+rVV10 is typically 25 to 35% too narrow, by our tests."], "caution": "Some of these results are doubtful; see the notes after them.", "structure": {"cell": {"a": 7.237, "b": 9.762, "c": 9.485}, "sites": [["Ba", "4d", 0.1796, 0.25, 0.25], ["Zn", "4c", 0.25, 0, 0.6786], ["Cl", "8e", 0.0033, 0.5397, 0.314], ["Cl", "8e", 0.163, 0.685, 0.9486]], "relaxed_in": "r²SCAN+rVV10", "starting_structure": "a calculated one from the Materials Project"}, "values": {"electron_frohlich_coupling": 3.39, "electron_polaron_binding_meV": 80, "electron_polaron_mass_m_e": 1.0, "hole_frohlich_coupling": 6.85, "hole_polaron_binding_meV": null, "hole_polaron_mass_m_e": null, "mean_longitudinal_polar_phonon_meV": 23}, "ground_state": {"method": "r²SCAN+rVV10", "program": "dft", "energy_above_hull_meV_per_atom": 0, "magnetic_order": "none"}, "notes_on_the_results": {"notes": ["ε∞ is 2.90 and ε₀ is 6.55, and 1/ε∞ − 1/ε₀, as a mean over directions, is 0.192. The longitudinal polar modes that screen most lie between 11 and 39 meV. One mean stands for them only roughly.", "Electrons, at Γ: the conductivity mass is 0.48, and α uses ⟨√m⟩² = 0.48. Summed over the polar modes, α is 3.39, and with a mean phonon of 23 meV the length √(ħ/2mω) is 18.7 Å. The polaron is bound by 80.2 meV, and its mass is 1.0.", "Holes, at Γ: the conductivity mass is 1.7, and α uses ⟨√m⟩² = 2.0. Summed over the polar modes, α is 6.85, and with a mean phonon of 23 meV the length √(ħ/2mω) is 9.2 Å. The polaron is bound by 180 meV, and its mass is 110. With the band's anisotropy, the coupling is taken to add to the polaron's mass as α = 9.04 would in a round band. By direction and band, the masses run from about 0.67 to 5.4 or more, so one mass stands for them only roughly. The polaron's binding and mass count as no value, since so strongly coupled a carrier may well trap itself and hop, which a large polaron's model doesn't describe.", "The lowest vibration at Γ, at 19 cm⁻¹, is too near zero to tell whether the crystal would distort."]}, "run_times": {"this_property": ["r²SCAN+rVV10 finite-difference Γ-point phonons with their ground state (24 atoms, 16 k-points): 2.7 min on 16 vCPUs (Intel Xeon).", "r²SCAN DFPT permittivity and Born charges with their ground state (24 atoms, 16 k-points, further k-points of its own for the field's response): 25 s on 16 vCPUs (AMD EPYC).", "r²SCAN+rVV10 single point with band energies (24 atoms, 16 k-points, bands at 56 k-points): 36 s on 16 vCPUs (Intel Xeon).", "Together these used 59 vCPU-minutes."]}}